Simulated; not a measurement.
{"formula": "InSbSe", "space_group": "Pm", "property": "point defect", "of": {"defect": "Cl on Se's site", "site": ["Se", "1b", 0.0806, 0.5, 0.8069]}, "method": {"name": "DD-RSH-CAM supercell at one k-point, with the atoms held where r²SCAN+rVV10 left them after a search in PBEsol, and corrected for its size", "program": "VASP 6.6.1, with our DFT code for the band gap and the permittivities, and pydefect 0.10.1 for the correction", "known_error": "Seventeen donors' levels were 0.19 eV from measured ones on average, but the six deeper than 0.1 eV were 0.4 off and the worst 1.7."}, "notes": ["Charges from +1 to −1 were calculated, in a supercell of 48 atoms whose images lie 11.8 Å apart. There, at one mean-value k-point, away from Γ, VASP relaxed twelve defect structures with PBEsol, and then, with r²SCAN+rVV10, the best at each charge that the defect held. A relaxation stops, often at its first step in the second functional, once it is predicted to gain under 4 meV more in the first or 8 meV in the second, and that gain is counted. One that runs out of steps may have up to 50 meV left. The size correction (after Kumagai and Oba) uses a static permittivity of 8.3 to 11.6 by axis. Of two sites it is on the one that is lowest at a charge of +1, by 0.00 eV in PBEsol. Its other charges were started only there, and on another site its levels may differ.", "Only the nearest neighbours are listed, so longer bonds may be left out.", "The remaining notes are on the crystal's structure and ground state.", "Without spin–orbit coupling, a narrow gap in r²SCAN+rVV10 of a compound of Sb, Te, Hg or Tl can be too wide as well as too narrow."], "values": {"host_band_gap_eV": 1.6, "stable_charges": [1, -1], "transition_levels": [{"charges": "+1/-1", "above_valence_band_eV": 1.27, "below_conduction_band_eV": 0.33}]}, "structure": {"cell": {"a": 6.799, "b": 4.072, "c": 7.56, "beta": 106.9}, "sites": [["In", "1a", 0, 0, 0], ["In", "1b", 0.4662, 0.5, 0.0224], ["Sb", "1a", 0.2002, 0, 0.3854], ["Sb", "1b", 0.4986, 0.5, 0.401], ["Se", "1a", 0.5966, 0, 0.864], ["Se", "1b", 0.0806, 0.5, 0.8069]], "relaxed_in": "r²SCAN+rVV10", "starting_structure": "a calculated one from the Alexandria database"}, "ground_state": {"method": "r²SCAN+rVV10", "program": "our DFT code", "energy_above_hull_meV_per_atom": 29, "magnetic_order": "none"}, "notes_on_the_results": {"notes": ["VASP then ran DD-RSH-CAM on three of the defect's structures and on the perfect cell, with the atoms held. Those are the states that were stable in r²SCAN or might become so, and the hybrid hasn't tested any other charge. The valence-band top is the perfect cell's highest level, moved by r²SCAN's step from its k-point to the true top, and the gap of 1.6 eV is DD-RSH-CAM's by our DFT code. These values leave out spin–orbit coupling, which narrows the ground state's gap by 0.03 eV. DD-RSH-CAM's share of exact exchange falls from 100% at short range to 13% at long range, which is the inverse of the crystal's electronic permittivity, and is half way between at 0.4 Å.", "As the Fermi level rises through the gap, the defect's charge goes from +1 to −1. (+1/−1) lies 1.27 eV above the valence-band top and 0.33 eV below the conduction-band bottom. It takes more than one electron at once (negative U), and there the charge 0 lies 0.28 eV higher by a hydrogen-like estimate.", "Counting from the valence-band top, the study from r²SCAN+rVV10's energies, in HSE06's gap of 1.4 eV, has (+1/−1) at 1.01 eV. That puts (+1/−1) 0.35 eV below HSE06's conduction-band bottom.", "At a charge of +1, it has 3 In at 2.70 Å, where Se had 3 In at 2.65 Å, and lies 0.4 Å off the site. At a charge of −1, it has 1 In at 2.50 Å, where Se had 3 In at 2.65 Å (of which 2 In are now 3.40 to 3.49 Å away), and lies 1.2 Å off the site."]}, "run_times": {"this_property": ["Our DFT code, r²SCAN DFPT permittivity and Born charges with their ground state (6 atoms, 120 k-points, further k-points of its own for the field's response): 9.0 min on 4 vCPUs (Intel Xeon Platinum 8259CL).", "Our DFT code, RPA@r²SCAN dielectric matrix at one q-point with its ground state (6 atoms, 2 k-points, 836 empty bands, 150 eV screening cutoff): 13 s on 16 vCPUs (AMD EPYC).", "Our DFT code, DD-RSH-CAM single point (6 atoms, 80 k-points): 1.8 min on 16 vCPUs (Intel Xeon).", "Our DFT code, DD-RSH-CAM's screened stand-in single point with band energies (6 atoms, 80 k-points, bands at 4 k-points): 3.0 min on 16 vCPUs (AMD EPYC).", "Our DFT code, r²SCAN single point, 2 runs (6 atoms): 9 s (50 k-points) and 12 s (200 k-points) on 4 vCPUs (AMD EPYC).", "Our DFT code, r²SCAN single point with band energies, 3 runs (6 atoms): from 7 s (96 k-points, bands at 4 k-points) to 22 s (50 k-points, bands at 103 k-points) on 4 vCPUs (AMD EPYC), summing to 37 s.", "Our DFT code, HSE06 single point with band energies (6 atoms, 80 k-points, bands at 5 k-points): 2.5 min on 16 vCPUs (Intel Xeon).", "Our DFT code, r²SCAN DFPT Γ-point phonons, permittivity and Born charges with their ground state (6 atoms, 120 k-points, further k-points of its own for the field's response): 2.1 min on 16 vCPUs (AMD EPYC).", "pydefect, finite-size charge corrections, 13 runs: 2 s each on 4 vCPUs, summing to 26 s.", "Its runs, timed or not, include those on the perfect crystal, and the semilocal search for the defect's structures."]}}